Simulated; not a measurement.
{"formula": "Eu", "space_group": "Im-3m", "property": "sound speeds, the Debye temperature, and rough estimates of the thermal conductivity", "method": {"name": "Christoffel's equation for sound, starting from the crystal as relaxed in rev-vdW-DF2", "program": "VASP 6.6.1", "run_in": "rev-vdW-DF2", "by_quantity": ["Debye temperature, longitudinal speed of sound, transverse speed of sound: rev-vdW-DF2, from the elastic constants"], "in_general": "The elastic constants, from strained cells in the ground state's own method, give the speeds and the Debye temperature. Cahill's model gives the conductivity of a glass, and Slack's formula a rough one for the crystal, with no scattering calculated and the anharmonicity guessed from Poisson's ratio. In our test on 51 measured crystals, with r²SCAN's elastic constants, Slack's was typically off by a factor of 2.6, either way. The ground state's own program gives the stresses. Our own scripts fit the elastic constants to them, and apply the published formulas."}, "structure": {"cell": {"a": 4.275}, "sites": [["Eu", "2a", 0, 0, 0]], "relaxed_in": "rev-vdW-DF2", "starting_structure": "a measured one from the Crystallography Open Database"}, "values": {"longitudinal_sound_speed_of_a_polycrystal_in_km/s": 2.12, "shear_sound_speed_of_a_polycrystal_in_km/s": 1.22, "Debye_mean_of_the_sound_speeds_in_km/s": 1.27, "highest_sound_speed_in_any_direction_in_km/s": 2.55, "lowest_sound_speed_in_any_direction_in_km/s": 0.7, "acoustic_impedance_of_a_polycrystal_in_MRayl": 13.7, "Debye_temperature_from_the_elastic_constants_in_K": 111, "least_lattice_thermal_conductivity_at_300_K_by_Cahill's_model_in_W/(m_K)": 0.22, "lattice_thermal_conductivity_at_300_K_by_Slack's_formula_in_W/(m_K)": null}, "notes_on_the_results": {"notes": ["Sound, from the elastic constants by VASP's rev-vdW-DF2: in a polycrystal 2.12 km/s lengthwise and 1.22 in shear, from a bulk modulus of 16.2 GPa, a shear modulus of 9.7 GPa and a density of 6.46 g/cm³. Its acoustic impedance is 13.7 MRayl.", "The three waves' speeds in km/s are 1.78, 1.73 and 1.73 along a. Over all directions they range from 0.70 to 2.55.", "Debye temperature: 111 K, from a mean speed of 1.27 km/s, which is over the single crystal's directions and weights the slowest waves most.", "Cahill's model gives 0.22 W/(m K) at 300 K for the conductivity that its lattice would have as a glass, which is roughly the least that it could have.", "In rev-vdW-DF2 it is a metal, whose electrons carry and scatter heat, so Slack's estimate is left out."]}, "run_times": {"this_calculation": ["The learned potential PET-OMat, finite-difference Hessian to precondition DFT's relaxation, 7 runs (4 atoms): 8 to 10 s each on 4 vCPUs (AMD EPYC), summing to 62 s.", "VASP, rev-vdW-DF2 relaxation in a fixed cell for the elastic constants, 7 runs (4 atoms, 2,400 k-points, spin-polarised): from 33 min (2 steps) to 1.9 h (4 steps) on 16 vCPUs, summing to 8.5 h.", "Together these used 136 vCPU-hours."]}}